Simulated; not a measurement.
{"formula": "Ho3ScO6", "space_group": "R-3", "property": "Bader charges", "method": {"name": "r²SCAN, with Bader's analysis of the density", "program": "our DFT code", "known_error": "In our tests on ten compounds of lanthanides with 4f in the core, our DFT code's charge on the lanthanide was 0.03 to 0.08 e higher than VASP's, and no other element's differed by more."}, "notes": ["A Bader charge is not an oxidation state: in a salt it's usually smaller, and in an alloy it also counts how the atoms share the space.", "Our own script averages the atoms' charges, and gives any maximum of the density on a bond between two like atoms of a non-metal or metalloid to those atoms.", "The remaining notes are on the crystal's structure and ground state.", "Ho is calculated as trivalent, with its 4f electrons held in the core, so their moment and levels are left out. Its PAW file is pslibrary's, regenerated with an added f projector that was set by agreement with VASP.", "The gap in r²SCAN is usually too narrow, but the 4f levels that are left out, above all Pr's and Tb's, can really lie inside a wide gap, and make the real one narrower still."], "values": {"mean_charges_e": {"Ho": 2.17, "Sc": 2.09, "O": -1.43}, "mean_basin_volumes_Å3": {"Ho": 13.5, "Sc": 8.3, "O": 14.9}}, "structure": {"cell": {"a": 9.386, "c": 10.886}, "sites": [["Ho", "18f", 0.0412, 0.2669, 0.2057], ["Sc", "3a", 0, 0, 0], ["Sc", "3b", 0, 0, 0.5], ["O", "18f", 0.027, 0.2102, 0.4032], ["O", "18f", 0.0279, 0.1859, 0.8788]], "relaxed_in": "r²SCAN", "starting_structure": "a calculated one from the Materials Project"}, "ground_state": {"method": "r²SCAN", "program": "our DFT code", "energy_above_hull_meV_per_atom": 0, "magnetic_order_without_4f_moments": "none"}, "run_times": {"this_property": ["Our DFT code, r²SCAN single point with Bader charges (20 atoms, 128 k-points): 27 s on 4 vCPUs (AMD EPYC)."]}}